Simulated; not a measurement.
{"conductor": "NiSi2 (fluorite)", "boundary": "Σ11 (113)[1-10] symmetric tilt boundary", "disorientation_deg": 50.5, "series": ["The resistance of grain boundaries in NiSi2 (fluorite): symmetric tilt about [1-10]", "The resistance of grain boundaries in NiSi2 (fluorite): symmetric tilt about [11-2]", "The resistance of grain boundaries in NiSi2 (fluorite): the misorientation of the (113) twin, on other planes through [1-10]", "The resistance of the Σ11 (113)[1-10] symmetric tilt boundary in cubic conductors"], "method": "Landauer transmission at zero bias between two semi-infinite perfect crystals, from plane-wave PAW DFT in our DFT code, in r²SCAN, PBEsol and LAK (the meta-GGA of Lebeda, Aschebrock and Kümmel), all on one structure. The junction's potential comes from a slab of 99 atoms, with about 15 Å or more of each crystal, k-points that span 38 Å or more, a Gaussian smearing of 0.1 eV and no search for lower electronic states. The program then solved that slab again with Fermi–Dirac occupations at 300 K, on k-points that it chose for an error of 1% in the resistance (242 inequivalent ones in r²SCAN, where the table of runs counts the first run's). Each crystal's potential comes from a bulk run of its own. The plane waves fade out smoothly around 480 eV in r²SCAN, 360 eV in PBEsol and 570 eV in LAK. The conductance per area, G, is averaged over the electrons' energies at 300 K, with the atoms at rest, and is summed over 2,198 inequivalent k-points in r²SCAN, which the program refined. With G₁ and G₂ the perfect crystals' ballistic conductances, the specific resistance is 1/G − (1/G₁ + 1/G₂)/2, a formula that takes the arriving electrons' directions to be randomised. 1 fΩ m² is 10⁻¹⁵ Ω m².", "structure_found_by": "The clean boundary is flat, ordered and at 0 K. 2,707 trials on interatomic potentials, ranked by the learned potential PET-MAD, proposed its forms, at the crystal's own composition. r²SCAN relaxed the best in a periodic bicrystal, whose boundaries are about 12 Å apart, and this is the lowest that ended soundly, or the simplest that ties with it. It was then set between two perfect crystals at r²SCAN's lattice, which were held at the offset of that bicrystal's grains, and r²SCAN relaxed the 23 Å between them again, in a slab with about 7 Å or more of each.", "tests": "On 15 ordered grain boundaries in 11 conductors, 25 Å of each crystal in the slab changed the resistance by at most 0.5%. Relaxing a region about 10 Å thicker around each of those boundaries changed its resistance by at most 2%. As a second code, SIESTA with TBtrans repeated 200 of our smaller ordered boundaries in PBEsol, on the same structures and by the same formula. Of those, 95 had a guest, and 183 were drawn at random. It gave no result on 2 more. Our DFT code's whole resistance differed from SIESTA's by a median 1.3%, and by at most 20%.", "lab_check": "We found no usable measurement of the resistance of a boundary or fault in such a compound. On elemental metals' clean boundaries this method missed its lab check, as in earlier studies, since real polycrystals resisted up to several times as much.", "results": {"r²SCAN": {"specific_resistance_fOhm_m2": 3.02, "conductance_per_fOhm_m2": 0.2053, "perfect_crystal's_ballistic_conductance_per_fOhm_m2": 0.541, "percent_of_channels_reflected": 62.0, "program's_estimate_of_the_k_sum's_error_in_the_conductance_percent": 0.7}, "PBEsol": {"specific_resistance_fOhm_m2": 2.4, "conductance_per_fOhm_m2": 0.2423, "perfect_crystal's_ballistic_conductance_per_fOhm_m2": 0.58, "percent_of_channels_reflected": 58.2, "program's_estimate_of_the_k_sum's_error_in_the_conductance_percent": 0.7}, "LAK": {"specific_resistance_fOhm_m2": 3.69, "conductance_per_fOhm_m2": 0.1782, "perfect_crystal's_ballistic_conductance_per_fOhm_m2": 0.521, "percent_of_channels_reflected": 65.8, "program's_estimate_of_the_k_sum's_error_in_the_conductance_percent": 0.8}}, "range_across_methods_as_percent_of_their_mean": 42.5, "resistivity_that_one_such_boundary_across_a_line_every_10_nm_would_add_uOhm_cm": {"r²SCAN": 30.2, "PBEsol": 24.0, "LAK": 36.9}, "copper_calculated_likewise": {"boundary": "Σ5 (210)[001] symmetric tilt boundary", "specific_resistance_fOhm_m2": {"r²SCAN": 0.142, "PBEsol": 0.14, "LAK": 0.146}, "this_boundary's_over_that": {"r²SCAN": 21, "PBEsol": 17, "LAK": 25}}, "the_boundary": {"about": "In r²SCAN, for the clean boundary in the periodic bicrystal. A bond joins unlike atoms within 2.92 Å. An atom is disturbed if its neighbours lie, as a root mean square, over a tenth of the shortest bond from their places in either grain.", "lattice_constants_A": [5.386, 5.386, 5.386], "energy_J_m2": 0.734, "excess_volume_A3_per_A2": 0.31, "repeat's_area_A2": 24.1, "the_boundary's_plane_is": "a mirror", "disturbed_atoms_per_nm2": 54.0, "net_bonds_missing_per_nm2": 8.3, "shortest_distances_A": {"bicrystal": {"Ni–Ni": 3.69, "Ni–Si": 2.25, "Si–Si": 2.4}, "bulk": {"Ni–Ni": 3.81, "Ni–Si": 2.33, "Si–Si": 2.69}}}, "its_electrons": {"method": "r²SCAN", "percent_reflected_at_0.15_eV_below_the_Fermi_level_at_it_and_0.15_eV_above": [63, 62, 61], "least_and_most_Bader_charge_e": {"between_the_crystals": {"Ni": [-1.04, -0.65], "Si": [0.22, 0.56]}, "in_the_lower_crystal": {"Si": 0.49, "Ni": -1.0}}}, "structure": {"repeat_in_the_plane_A": [[3.8085, 0.0, 0.0], [1.9043, 6.3158, 0.0]], "lower_crystal": {"fills_the_heights_below_A": -0.046, "vectors_A": [[-3.8085, 0.0, 0.0], [1.9043, -6.3158, 0.0], [1.9043, -2.8708, 1.624]], "atoms_A": [["Ni", 3.809, 1.148, 3.405], ["Si", 3.809, 2.297, 5.435], ["Si", 3.809, 4.593, 9.495]]}, "atoms_between_A": [["Ni", 1.904, 0.577, 0.155], ["Si", 3.81, 4.599, 0.562], ["Si", 0.0, 0.007, 1.361], ["Ni", 1.905, 4.035, 1.795], ["Si", 1.903, 1.733, 2.171], ["Si", 3.81, 3.462, 3.011], ["Ni", 3.806, 1.161, 3.37], ["Si", 1.909, 5.193, 3.824], ["Si", 1.902, 0.593, 4.584], ["Ni", 3.815, 4.626, 5.053], ["Si", 3.805, 2.325, 5.394], ["Si", 1.911, 4.057, 6.29], ["Ni", 1.9, 1.753, 6.559], ["Si", 3.818, 5.804, 7.077], ["Si", 3.807, 1.213, 7.828], ["Ni", 1.918, 5.248, 8.294], ["Si", 1.873, 2.906, 8.629], ["Si", 3.844, 4.711, 9.579], ["Ni", 3.75, 2.378, 9.745], ["Si", 0.127, 0.104, 10.34], ["Si", 2.479, 1.888, 11.682], ["Si", 4.421, 3.389, 11.682], ["Ni", 3.963, 5.836, 11.682], ["Si", 0.127, 0.104, 13.025], ["Ni", 3.75, 2.378, 13.62], ["Si", 3.844, 4.711, 13.785], ["Si", 1.873, 2.906, 14.736], ["Ni", 1.918, 5.248, 15.071], ["Si", 3.807, 1.213, 15.537], ["Si", 3.818, 5.804, 16.287], ["Ni", 1.9, 1.753, 16.805], ["Si", 1.911, 4.057, 17.075], ["Si", 3.805, 2.325, 17.97], ["Ni", 3.815, 4.626, 18.311], ["Si", 1.902, 0.593, 18.78], ["Si", 1.909, 5.193, 19.541], ["Ni", 3.806, 1.161, 19.995], ["Si", 3.81, 3.462, 20.353], ["Si", 1.903, 1.733, 21.194], ["Ni", 1.905, 4.035, 21.57], ["Si", 0.0, 0.007, 22.003], ["Si", 3.81, 4.599, 22.802], ["Ni", 1.904, 0.577, 23.21]], "upper_crystal": {"fills_the_heights_above_A": 23.41, "vectors_A": [[3.8085, 0.0, 0.0], [-1.9043, 6.3158, 0.0], [-1.9043, 2.8708, 1.624]], "atoms_A": [["Ni", 1.904, 5.167, 15.087], ["Si", 1.904, 4.019, 17.117], ["Si", 1.904, 1.722, 21.177]]}}, "run_times": ["r²SCAN relaxation between two leads, in our DFT code (69 atoms): 19 s on one H200.", "r²SCAN transmission in our DFT code (99 atoms): 191 s on one H200.", "PBEsol transmission in our DFT code (99 atoms): 178 s on one H200.", "LAK transmission in our DFT code (99 atoms): 348 s on one H200."]}